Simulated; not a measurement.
{"formula": "Pt(NH3)4Cl2·4NH3", "space_group": "P2_1/c", "property": "band gap", "method": {"name": "HSE06, without phonons or spin–orbit coupling, but for the values that name the coupling", "program": "dft", "known_error": "In our tests on crystals of molecules or rare-gas atoms, HSE06's gap was 2 to 4.6 eV narrower than our G₀W₀'s and 3.8 narrower than one measured band gap, though 0.3 above one edge of absorption."}, "notes": ["If this gap lies between the filled and the empty d levels of Pt, excitations within that shell can absorb light far below it.", "The change that spin–orbit coupling makes to the gap is from HSE06 made self-consistent with it."], "structure": {"cell": {"a": 7.603, "b": 10.029, "c": 10.464, "beta": 126.28}, "sites": [["Pt", "2a", 0, 0, 0], ["N", "4e", 0.0952, 0.1642, 0.9378], ["N", "4e", 0.1845, 0.5768, 0.9597], ["N", "4e", 0.2639, 0.0189, 0.2321], ["N", "4e", 0.2889, 0.678, 0.3072], ["H", "4e", 0.0365, 0.7192, 0.6534], ["H", "4e", 0.027, 0.6085, 0.8987], ["H", "4e", 0.1856, 0.2275, 0.0323], ["H", "4e", 0.1898, 0.1395, 0.9016], ["H", "4e", 0.205, 0.5035, 0.0347], ["H", "4e", 0.2372, 0.5185, 0.812], ["H", "4e", 0.2791, 0.6546, 0.0287], ["H", "4e", 0.2885, 0.5804, 0.2805], ["H", "4e", 0.3087, 0.1167, 0.2612], ["H", "4e", 0.3483, 0.678, 0.4236], ["H", "4e", 0.3922, 0.5316, 0.7474], ["H", "4e", 0.4044, 0.7232, 0.3018], ["Cl", "4e", 0.3733, 0.1588, 0.7733]], "relaxed_in": "r²SCAN+rVV10", "starting_structure": "a measured one from the Crystallography Open Database"}, "values": {"band_gap_eV": 5.48, "gap_type": "direct", "valence_top_at": "Γ", "conduction_bottom_at": "Γ", "least_direct_gap_eV": 5.48, "band_gap_with_spin_orbit_eV": 5.16, "least_direct_gap_with_spin_orbit_eV": 5.16}, "ground_state": {"method": "r²SCAN+rVV10", "program": "dft", "energy_above_hull_meV_per_atom": 0, "band_gap_eV": 4.4, "band_gap_with_spin_orbit_eV": 4.05, "magnetic_order": "none"}, "run_times": {"this_property": ["HSE06 single point with band energies (70 atoms, 8 k-points, bands at 4 k-points): 45 s on 16 vCPUs (Intel Xeon).", "HSE06 single point (70 atoms, 8 k-points): 22 s on 16 vCPUs (Intel Xeon).", "HSE06+SOC single point (70 atoms, 8 k-points): 3.2 min on 16 vCPUs (Intel Xeon).", "Together these used 70 vCPU-minutes."]}}